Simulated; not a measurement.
{"formula": "ScGa7", "space_group": "Fm-3m", "property": "plasma frequency and Fermi velocity", "method": {"name": "r²SCAN", "program": "The DFT code and BoltzTraP2 26.3.1", "known_error": "In our tests on 28 metals, its plasma frequencies missed the measured ones by 13% in the median and were mostly too high, most of all in the magnets Fe and FeSn, at 1.7 and 2.6 times the measured."}, "notes": ["BoltzTraP2 interpolated the bands from 16767 irreducible k-points. The sums over the Fermi surface are at 300 K, without spin–orbit coupling. The plasma frequency is Drude's, unscreened. All electrons are taken to have one mean free path λ, which isn't calculated. Correlations that make electrons heavier are left out."], "structure": {"cell": {"a": 8.252}, "sites": [["Sc", "4a", 0, 0, 0], ["Ga", "4b", 0.5, 0.5, 0.5], ["Ga", "24d", 0, 0.25, 0.25]], "relaxed_in": "r²SCAN", "starting_structure": "a calculated one from the Alexandria database"}, "values": {"plasma_frequency_eV": 7.91, "rms_fermi_velocity_1e5_m_per_s": 9.59, "resistivity_times_mean_free_path_1e-16_ohm_m2": 8.25}, "ground_state": {"method": "r²SCAN", "program": "dft", "energy_above_hull_meV_per_atom": 120, "magnetic_order": "none"}, "notes_on_the_results": {"notes": ["On their own k-mesh, these sums have 0.46 states per eV and atom at the Fermi level."]}, "run_times": {"this_property": ["r²SCAN single point with band energies, 3 runs (8 atoms, 7×7×7 k-mesh): from 9 s (bands at 29 k-points) to 14 s (bands at 145 k-points) on 4 vCPUs (AMD EPYC), summing to 33 s.", "r²SCAN single point with band energies, 19 runs (8 atoms, 7×7×7 k-mesh): from 8 s (bands at 320 k-points) to 35 s (bands at 2,795 k-points) on 16 vCPUs (AMD EPYC), summing to 6.2 min.", "BoltzTraP2, band interpolation and Boltzmann transport, 6 runs (8 atoms, 5 bands): from 11 s (29 irreducible k-points) to 73 s (2,168 irreducible k-points) on 4 vCPUs (Intel Xeon), summing to 2.4 min.", "BoltzTraP2, band interpolation and Boltzmann transport, 2 runs (8 atoms, 5 bands): 6.7 min (5,984 irreducible k-points) and 56 min (16,767 irreducible k-points) on 32 vCPUs (Intel Xeon).", "Together these used 35 vCPU-hours."]}}